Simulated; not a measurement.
{"material": "amorphous SiO₂/largely crystalline HfO₂ with an oxide layer of Pa, at 3.6×10¹⁴ cations/cm²", "family": "thinner and thicker dipole layers between amorphous silica and largely crystalline hafnia", "design": {"dopant": "Pa", "codopant": null, "share": 50, "cations": 4}, "added_cations_1e14_per_cm2": {"Pa": 3.63}, "method": "Learned potentials made this structure. NEP89 quenched the two films, and PET-MAD relaxed them, and then, with every mass set to 25 u, melted the middle of the stack at 5000 K, held it at 3200 K for 4.5 ps, cooled it to 1400 K in 9 ps and then to 100 K, and relaxed it. r²SCAN at 500 eV (PAW, Γ point, dipole correction) then relaxed it for up to 12 steps, towards 0.12 eV/Å. Atoms tagged 0 stayed where the potentials put them, and those tagged 2 moved as one body. The undoped stacks' and crystalline oxides' values were calculated beforehand in the DFT code, with the same PAW files. A threshold shift is the vacuum step of a blank, which is the same stack with a layer of HfO₂, less this stack's. The blank's layer has as many cations as this one. What HSE06 adds to the blank is taken from a blank with eight. No cell was tested for whether bonds still join the silica to the hafnia.", "check_against_measurements": "At this dose the method failed its check. With La, Al and Y, mean shifts from the blank were 0.165 V off, where predicting no shift gives 0.166, though the three came out in the measured order. From the stack with no layer, which wasn't the check's zero, they were 0.05 V off. The measured values were interpolated or scaled from other doses, and the other elements and quantities are unchecked at this one. No measured shift was compared for Pa.", "limits": "There is no silicon channel, gate metal or fixed charge, and the layer was put at the interface by hand. The potentials have no explicit long-range electrostatics. PET-MAD's energies favour large dipoles more than r²SCAN's do, so it probably exaggerates differences between layers. The slab's free faces can set its gap. The melt's height is fixed by an assumed volume for each oxide, which the added thickness mostly repeats.", "note": "This is one small glass. Its step scatters from glass to glass by 0.6 to 1.2 V, depending on the layer, so only the mean of many is a prediction. A state's shares are as the DFT code divides it among the atoms, and another division would give other shares.", "zero_of_the_shifts": "The blank only adds HfO₂ to HfO₂, which should shift nothing, yet its vacuum step lies 0.21 ± 0.05 V from that of the stack with no layer, for an unknown cause. So the zero of these shifts is unsure by about that much, and those from the blank were mostly more negative than the measured ones.", "threshold_shift_of_all_cells_V": {"mean": -0.233, "standard_error": 0.067, "cells": 126, "mean_from_the_stack_with_no_layer": -0.027}, "r2SCAN": {"vacuum_step_hafnia_less_silica_eV": -0.806, "slab_gap_eV": 2.753, "highest_filled_state_shares": {"Si": 0.0, "O": 0.95, "Hf": 0.04, "Pa": 0.0}, "lowest_empty_state_shares": {"Si": 0.0, "O": 0.12, "Hf": 0.01, "Pa": 0.87}, "threshold_shift_V": -0.54, "largest_force_left_eV_per_angstrom": 0.112, "dopants": {"Pa": {"effective_coordination_number": 5.54, "oxygen_bond_angstrom": 2.19, "share_of_its_oxygens_on_Si": 0.2, "share_of_its_oxygens_on_Hf": 0.8}}, "Si_O_Si_bridges": 42, "oxygens_on_one_Si": 12, "O_O_bonds": 0}, "structure_from_the_learned_potentials": {"cell_angstrom": [10.5, 10.5, 28.0], "elements": "Si O Si O O Si Si O Si O O O O Si O Si O O O O Si O Si O O Si Si Si O O O O Si O O Si O O O Si O O O Si O Si O O O O O O O Si Si O O O O O O O Si Si Si O Si O O Si O O Hf Hf Hf Hf Hf O O O Hf Hf O Hf Hf O O O O O O Hf O O O O O O Hf Hf O Hf O O O O O O Hf O O O Hf O Hf O Hf Hf O O O O O Hf O Hf O O O O O Hf Hf O Hf Hf O O O O O O O O Pa O O Pa Pa O O O O O Pa O O O", "tags": "11110010100100000000010111100001010100101010001010110011000111111111001122212222211122112112121211111212111212122212112122121212122112212111212211111111111111", "positions_angstrom": [[7.435, 4.863, 9.079], [5.388, 3.102, 12.338], [4.935, 2.747, 13.848], [2.299, 1.948, 11.908], [0.617, 8.298, 5.698], [5.634, 7.336, 8.378], [6.055, 4.485, 11.745], [6.863, 6.361, 8.828], [8.343, 0.304, 11.856], [8.092, 10.269, 7.774], [0.619, 5.64, 5.833], [5.029, 8.086, 9.694], [3.835, 1.949, 5.207], [0.667, 4.243, 6.663], [4.625, 6.351, 7.552], [8.202, 0.136, 6.179], [4.425, 3.103, 7.449], [7.179, 9.641, 5.367], [0.771, 4.534, 8.262], [8.822, 2.155, 8.408], [4.677, 1.736, 8.287], [6.606, 4.082, 10.244], [8.435, 2.931, 7.041], [2.541, 8.724, 9.304], [9.855, 10.061, 14.826], [3.325, 5.819, 11.243], [2.834, 1.005, 10.73], [1.352, 7.004, 6.293], [7.817, 1.752, 6.056], [5.42, 7.312, 5.206], [9.778, 3.491, 6.341], [10.457, 8.716, 10.06], [3.579, 0.453, 5.85], [10.285, 4.22, 11.999], [2.006, 3.444, 6.231], [3.698, 8.634, 10.409], [9.753, 10.49, 5.699], [1.272, 7.04, 7.927], [3.244, 7.495, 11.533], [5.799, 8.831, 5.772], [3.635, 10.076, 11.212], [2.869, 7.014, 5.745], [2.474, 5.011, 12.312], [7.788, 0.97, 8.822], [6.238, 1.427, 8.611], [0.658, 9.84, 6.195], [8.882, 5.04, 9.796], [2.009, 0.063, 5.641], [0.641, 6.105, 10.332], [0.725, 9.852, 7.804], [7.917, 0.424, 10.311], [5.009, 5.809, 14.824], [3.978, 0.544, 7.428], [3.627, 3.347, 6.053], [10.154, 8.248, 11.6], [1.455, 0.435, 10.049], [5.976, 8.555, 7.365], [4.214, 4.76, 5.454], [7.401, 4.099, 7.564], [1.088, 4.607, 14.693], [9.078, 9.34, 12.167], [3.833, 1.754, 9.69], [9.847, 5.436, 11.051], [1.453, 5.819, 9.0], [7.342, 2.857, 15.705], [4.886, 5.547, 11.413], [1.131, 9.532, 9.303], [9.411, 6.82, 11.833], [4.566, 9.791, 5.289], [4.319, 6.324, 5.949], [1.281, 10.451, 16.732], [2.94, 5.619, 9.648], [6.828, 4.437, 21.262], [9.416, 2.684, 22.361], [4.165, 9.686, 22.354], [1.328, 3.424, 13.007], [9.418, 9.684, 22.358], [8.269, 0.937, 22.786], [5.419, 6.185, 20.778], [2.698, 6.186, 20.973], [1.582, 4.437, 21.265], [5.588, 6.206, 18.541], [0.642, 2.842, 16.654], [7.93, 7.919, 16.962], [9.415, 6.183, 22.36], [5.459, 4.44, 22.737], [6.676, 6.23, 16.894], [9.616, 4.323, 18.114], [0.209, 7.939, 22.727], [0.66, 1.871, 14.285], [6.649, 2.684, 17.139], [1.582, 7.937, 21.257], [8.114, 1.498, 15.387], [8.268, 4.437, 22.789], [4.187, 7.768, 18.635], [0.208, 4.432, 22.735], [8.339, 4.131, 15.468], [1.471, 8.056, 19.101], [7.074, 5.786, 14.792], [0.308, 0.072, 13.265], [1.48, 1.041, 19.204], [6.831, 7.932, 21.259], [6.163, 4.366, 19.15], [2.695, 2.689, 20.977], [4.125, 0.376, 17.792], [3.718, 2.695, 16.81], [6.114, 3.417, 14.771], [0.17, 2.679, 20.779], [0.277, 2.788, 18.64], [7.949, 6.183, 20.967], [4.901, 1.213, 14.404], [5.416, 2.695, 20.778], [6.832, 0.937, 21.259], [2.695, 9.688, 20.965], [2.324, 6.265, 18.577], [5.458, 0.938, 22.726], [5.373, 9.482, 18.579], [0.448, 9.817, 18.575], [8.269, 7.93, 22.786], [6.511, 9.445, 16.838], [7.944, 2.688, 20.972], [3.018, 7.94, 22.784], [9.03, 6.507, 15.898], [4.166, 2.688, 22.363], [6.822, 7.901, 18.984], [1.579, 0.936, 21.259], [9.43, 8.82, 17.813], [3.018, 0.935, 22.785], [7.092, 0.307, 12.857], [0.167, 9.688, 20.773], [5.459, 7.937, 22.73], [3.113, 8.65, 13.511], [10.041, 1.165, 16.014], [3.018, 4.44, 22.794], [4.167, 6.187, 22.363], [10.171, 4.915, 16.33], [5.418, 9.682, 20.77], [6.297, 0.854, 19.158], [1.711, 4.405, 19.174], [1.374, 5.98, 16.897], [0.174, 6.182, 20.78], [9.706, 1.095, 18.03], [0.209, 0.932, 22.733], [7.941, 9.684, 20.977], [3.099, 5.286, 15.329], [4.079, 9.429, 15.378], [2.272, 10.405, 13.932], [3.05, 0.813, 15.889], [6.179, 9.756, 14.509], [2.592, 7.136, 14.59], [9.569, 1.277, 12.199], [5.069, 8.746, 13.119], [7.21, 7.867, 14.824], [3.925, 5.406, 17.614], [5.09, 2.501, 18.457], [3.422, 3.278, 14.169], [7.048, 5.174, 12.83], [0.971, 8.663, 12.496]]}, "structure_after_r2SCAN": {"cell_angstrom": [10.5, 10.5, 28.0], "elements": "Si O Si O O Si Si O Si O O O O Si O Si O O O O Si O Si O O Si Si Si O O O O Si O O Si O O O Si O O O Si O Si O O O O O O O Si Si O O O O O O O Si Si Si O Si O O Si O O Hf Hf Hf Hf Hf O O O Hf Hf O Hf Hf O O O O O O Hf O O O O O O Hf Hf O Hf O O O O O O Hf O O O Hf O Hf O Hf Hf O O O O O Hf O Hf O O O O O Hf Hf O Hf Hf O O O O O O O O Pa O O Pa Pa O O O O O Pa O O O", "tags": "11110010100100000000010111100001010100101010001010110011000111111111001122212222211122112112121211111212111212122212112122121212122112212111212211111111111111", "positions_angstrom": [[7.443, 4.871, 9.055], [5.329, 3.138, 12.217], [4.895, 2.771, 13.72], [2.279, 1.948, 11.882], [0.617, 8.298, 5.698], [5.634, 7.336, 8.378], [6.045, 4.514, 11.668], [6.863, 6.361, 8.828], [8.337, 0.35, 11.845], [8.092, 10.269, 7.774], [0.619, 5.64, 5.833], [5.046, 8.096, 9.697], [3.835, 1.949, 5.207], [0.667, 4.243, 6.663], [4.625, 6.351, 7.552], [8.202, 0.136, 6.179], [4.425, 3.103, 7.449], [7.179, 9.641, 5.367], [0.771, 4.534, 8.262], [8.822, 2.155, 8.408], [4.677, 1.736, 8.287], [6.621, 4.069, 10.201], [8.435, 2.931, 7.041], [2.574, 8.746, 9.262], [9.84, 10.129, 14.761], [3.331, 5.834, 11.178], [2.825, 1.008, 10.711], [1.352, 7.004, 6.293], [7.817, 1.752, 6.056], [5.42, 7.312, 5.206], [9.778, 3.491, 6.341], [10.483, 8.698, 10.04], [3.579, 0.453, 5.85], [10.256, 4.249, 11.97], [2.006, 3.444, 6.231], [3.706, 8.646, 10.389], [9.753, 10.49, 5.699], [1.272, 7.04, 7.927], [3.213, 7.5, 11.491], [5.799, 8.831, 5.772], [3.625, 10.084, 11.192], [2.869, 7.014, 5.745], [2.486, 4.993, 12.219], [7.788, 0.97, 8.822], [6.238, 1.427, 8.611], [0.658, 9.84, 6.195], [8.891, 5.071, 9.756], [2.009, 0.063, 5.641], [0.65, 6.112, 10.329], [0.725, 9.852, 7.804], [7.93, 0.429, 10.301], [5.002, 5.768, 14.798], [3.978, 0.544, 7.428], [3.627, 3.347, 6.053], [10.158, 8.265, 11.578], [1.444, 0.427, 10.05], [5.976, 8.555, 7.365], [4.214, 4.76, 5.454], [7.401, 4.099, 7.564], [1.103, 4.66, 14.605], [9.115, 9.402, 12.12], [3.825, 1.761, 9.682], [9.832, 5.467, 11.021], [1.448, 5.82, 8.989], [7.312, 2.965, 15.591], [4.9, 5.594, 11.322], [1.148, 9.525, 9.289], [9.394, 6.851, 11.805], [4.566, 9.791, 5.289], [4.319, 6.324, 5.949], [1.281, 10.614, 16.632], [2.944, 5.627, 9.595], [6.751, 4.621, 21.129], [9.338, 2.868, 22.228], [4.088, 9.87, 22.22], [1.322, 3.469, 12.94], [9.34, 9.867, 22.225], [8.191, 1.121, 22.653], [5.342, 6.368, 20.644], [2.62, 6.37, 20.84], [1.504, 4.621, 21.131], [5.546, 6.414, 18.434], [0.552, 2.972, 16.544], [7.932, 8.038, 16.833], [9.337, 6.366, 22.227], [5.382, 4.623, 22.604], [6.66, 6.373, 16.805], [9.559, 4.497, 17.982], [0.131, 8.123, 22.594], [0.714, 1.889, 14.249], [6.613, 2.87, 17.029], [1.504, 8.121, 21.124], [8.092, 1.611, 15.299], [8.19, 4.621, 22.655], [4.169, 8.001, 18.482], [0.131, 4.616, 22.601], [8.287, 4.252, 15.355], [1.417, 8.224, 18.966], [7.042, 5.898, 14.692], [0.305, 0.11, 13.202], [1.42, 1.22, 19.078], [6.753, 8.115, 21.125], [6.086, 4.544, 19.009], [2.617, 2.872, 20.844], [4.134, 0.584, 17.579], [3.696, 2.917, 16.678], [6.094, 3.405, 14.614], [0.093, 2.863, 20.645], [0.183, 2.946, 18.529], [7.872, 6.366, 20.834], [4.818, 1.232, 14.248], [5.338, 2.878, 20.644], [6.754, 1.12, 21.126], [2.617, 9.871, 20.832], [2.239, 6.426, 18.484], [5.38, 1.122, 22.592], [5.358, 9.676, 18.426], [0.406, 9.979, 18.477], [8.191, 8.113, 22.653], [6.519, 9.578, 16.684], [7.867, 2.872, 20.839], [2.941, 8.124, 22.651], [9.017, 6.632, 15.776], [4.088, 2.872, 22.23], [6.782, 8.094, 18.855], [1.502, 1.12, 21.126], [9.411, 8.981, 17.673], [2.941, 1.119, 22.651], [7.065, 0.316, 12.815], [0.09, 9.872, 20.64], [5.382, 8.121, 22.596], [3.062, 8.634, 13.476], [9.993, 1.265, 15.919], [2.94, 4.624, 22.661], [4.089, 6.371, 22.23], [10.143, 5.028, 16.194], [5.34, 9.866, 20.637], [6.229, 1.053, 19.018], [1.626, 4.568, 19.052], [1.358, 6.065, 16.781], [0.097, 6.366, 20.647], [9.642, 1.229, 17.928], [0.131, 1.115, 22.599], [7.864, 9.868, 20.843], [3.106, 5.247, 15.359], [4.052, 9.534, 15.291], [2.245, 10.417, 13.882], [2.995, 0.946, 15.726], [6.094, 9.777, 14.427], [2.653, 7.093, 14.542], [9.534, 1.348, 12.211], [5.018, 8.714, 13.071], [7.191, 7.952, 14.707], [3.872, 5.594, 17.556], [5.05, 2.704, 18.344], [3.391, 3.302, 14.082], [7.029, 5.211, 12.75], [0.967, 8.661, 12.489]]}, "run_times": ["melt and quench of 2 cells with the learned potential PET-MAD, 64 runs (158 atoms): 2,570 to 5,644 s each on 4 vCPUs (AMD EPYC, Intel Xeon).", "r²SCAN relaxation, 128 runs (158 atoms): 248 to 4,506 s each on 16 vCPUs (AMD EPYC, Intel Xeon).", "HSE06 single point, 4 runs (158 atoms): 393 to 903 s each on 16 vCPUs (AMD EPYC, Intel Xeon)."]}